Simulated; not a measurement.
{"formula": "RbAgCuBr6", "space_group": "Cm", "property": "effective masses", "method": {"name": "r²SCAN+rVV10 without spin–orbit coupling or phonons, as the bare bands' conductivity masses, averaged over each edge's carriers at 300 K", "program": "The DFT code and BoltzTraP2 26.3.1", "known_error": "We have no test on magnets, whose masses depend strongly on the functional."}, "notes": ["A carrier's mass is the harmonic mean over directions.", "The distance to the next band is the least at one k-point, among the states within 0.1 eV of the edge.", "The moments are held in their order, which a real crystal may have lost at 300 K. Another order, even of nearly the same energy, can halve or double a heavy mass.", "Values are capped at 50 mₑ. A heavier mass is only rough, and the interpolation's noise can make it far too light.", "The remaining notes are on the crystal's structure and ground state.", "r²SCAN binds monovalent Cu in halides too weakly against divalent Cu and the metal, by 0.3 to 0.5 eV for each Cu atom in our tests against measurement. So it makes the real CuCl, CuBr and CuI unstable, and halides with less Cu too stable.", "r²SCAN+rVV10 can choose the wrong magnetic order, or give one to a crystal that really has none."], "caution": "Some of these results are doubtful; see the notes after them.", "structure": {"cell": {"a": 10.992, "b": 6.164, "c": 7.883, "beta": 100.26}, "sites": [["Rb", "2a", 0, 0, 0], ["Ag", "2a", 0.3534, 0, 0.5826], ["Cu", "2a", 0.6431, 0, 0.4199], ["Br", "2a", 0.131, 0, 0.4417], ["Br", "2a", 0.3129, 0, 0.8856], ["Br", "2a", 0.426, 0, 0.2946], ["Br", "2a", 0.5849, 0, 0.7002], ["Br", "2a", 0.6844, 0, 0.136], ["Br", "2a", 0.8517, 0, 0.5574]], "relaxed_in": "r²SCAN+rVV10", "starting_structure": "a calculated one from the Alexandria database"}, "values": {"electron_mass_mₑ": 1.2, "electron_masses_by_direction_mₑ": {"at 2° from a": 0.44, "at 2° from the normal to the ab plane": 4.8, "along b": 29}, "electron_density_of_states_mass_mₑ": 3.1, "effective_density_of_conduction_states_at_300_K_per_cm3": 1.4e+20, "distance_to_the_next_conduction_band_of_its_spin_eV": 0.13, "hole_mass_mₑ": 0.54, "hole_masses_by_direction_mₑ": {"at 3° from the normal to the ab plane": 0.19, "at 3° from a": 3.8, "along b": "over 50"}, "hole_density_of_states_mass_mₑ": 3.8, "effective_density_of_valence_states_at_300_K_per_cm3": 1.9e+20, "distance_to_the_next_valence_band_of_its_spin_eV": 0.21}, "ground_state": {"method": "r²SCAN+rVV10", "program": "dft", "energy_above_hull_meV_per_atom": 43, "magnetic_order": "antiferromagnetic"}, "notes_on_the_results": {"notes": ["Holes: 0.19 mₑ at 3° from the normal to the ab plane, 3.77 at 3° from a and 100 along b, with a harmonic mean of 0.54. Their density-of-states mass, with all bands and valleys, is 3.84 mₑ. At the edge's own wavevector, the next band of its spin lies 0.83 eV lower. Among the states within 0.1 eV of the edge, that vertical distance falls to about 0.21 eV.", "The gap of these bands, 0.13 eV, is well under HSE06's, 0.63, so a light band's mass is probably too light.", "The real crystal may be a metal, without these band edges.", "The magnetic cell is twice as large as the crystal's primitive cell. That folds the bands, so the next band can be the same one, brought from another wavevector.", "The interpolation failed our checks on a uniform k-mesh of 120 points, so these masses are from one of 336, with any finer points near the band edges.", "The remaining notes are on the crystal's structure and ground state.", "The crystal's relaxation began in space group P1 with 9 atoms in the primitive cell, and ended within 0.03 Å of the higher symmetry of space group Cm.", "In r²SCAN+rVV10, a gap as narrow as this crystal's is often half the real one, or less."]}, "run_times": {"this_property": ["r²SCAN+rVV10 single point with band energies, 12 runs (18 atoms, 192 k-points, spin-polarised): from 83 s (bands at 61 k-points) to 5.1 min (bands at 320 k-points) on 16 vCPUs, summing to 37 min.", "BoltzTraP2, band interpolation and Boltzmann transport (18 atoms, 12 bands, 594 irreducible k-points): 9 s on 4 vCPUs (AMD EPYC).", "BoltzTraP2, band interpolation and Boltzmann transport (18 atoms, 12 bands, 1,703 irreducible k-points): 23 s on 32 vCPUs (Intel Xeon).", "Together these used 10 vCPU-hours."]}}